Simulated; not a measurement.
{"what": "The least recoil energy that knocks Br off a surface, as in sputtering and in the ion step of plasma atomic layer etching", "surface": "bare Cu(110), then modified (added Br: 12 in the cell, or 16.7 per nm²)", "kick": "It's given to the Br atom, along the outward normal.", "series": "Other records change the material, its ending, the modifier, its coverage, the kicked atoms or the angle.", "method": "Born–Oppenheimer molecular dynamics in plane-wave PAW DFT, with r²SCAN in VASP, a cutoff of 400 eV and no dipole correction. It has a shifted 2×2 mesh, Gaussian smearing of 0.2 eV, whose free energy it follows, and the PAW files Br and Cu.", "search": "The kicked atoms are given one common velocity, and the rest start still, at 0 K. Velocity Verlet moves them on VASP's forces, with no thermostat and a time step that keeps each move under about 0.1 Å. As bonds stretch, the electrons are solved again from spin-polarised starts, and a lower state is taken. A trial near the threshold then goes back to about where that state became the lower. The energy that it still gains is added to the outward motion of the kicked atoms and their ligands. A trial ends once the leading atom has turned back, or has come clear, with whatever it carries, by 2.5 Å more than the covalent radii's sum and at least 4 Å, or by 0.8 Å less once it's over the whole slab and pulled by under 0.2 eV/Å. One that does neither in 1.6 ps or 700 steps, or that nears the slab's next image, counts as not leaving. One that is clear counts as leaving if it has energy to spare. That is its kinetic energy along the normal, less the binding that remains and the numerical drift of the total energy, of which a hot molecule, or one with atoms that weren't kicked, is charged only its rise's share. The binding comes from the slab and the fragment calculated apart, each neutral and as it stands. Kicks are tried until one that takes it off and one that doesn't lie within 6%. That assumes that a stronger kick never does less, which can fail where the atom runs into others or can take them with it. Where that seemed likely, a weaker kick was tried too.", "limits": "This is one site and one direction, and counts only the first flight. What leaves is taken to be neutral, and the electrons stay in their lowest state that was found. Their total spin is free to change, which a real flight may be too quick for, and would then cost more. There are no vibrations, which would spread the threshold, and no spin–orbit coupling, which would lower it for a heavy open-shell atom. It isn't the ion energy at which sputtering begins, since an ion passes on only part of its energy, and that has to be turned outwards.", "check_against_measurements": "Three thresholds in r²SCAN were checked against electron-beam damage. A threshold's largest part is the energy to free an atom, which was checked by 24 elements' cohesive energies, without zero-point or spin–orbit terms. In r²SCAN those are a mean of 0.36 eV (6%) off, and the differences between elements 0.51 eV (25%), of which 94% have the right sign. The three thresholds meet the marks that were set beforehand, but those differences miss theirs, of 20%, so a comparison between elemental solids is rough. Its bonds to other elements weren't checked.", "slab": "Cu₆₄Br₁₂, over 72 Å². The slab was cut from the bulk crystal, with 8 atomic layers. The lowest 3 are held at the bulk's places. The modified layer is the lowest, in r²SCAN+rVV10 in our DFT code, of those that learned potentials proposed after 13,295 trial structures. A plasma leaves a layer that is less ordered, and often thicker. Its lattice is r²SCAN+rVV10's, from our DFT code. Its free atoms were relaxed in r²SCAN in VASP, to a largest force of 0.04 eV/Å.", "threshold_in_r²SCAN": {"no_threshold": "A kick of 4.469 eV lifted a chain or cluster that spans the cell. Every cell is kicked alike, so a lone recoil wouldn't do that, and this cell is too small to give its threshold."}, "the_kicked_atoms": {"about": "In r²SCAN, before the kick. Bonds are judged by distance, up to 1.25 times the covalent radii's sum, but none is counted between a compound's cations, and only one for an H on a non-metal. Bader's charges scatter by about 0.1 e between like atoms.", "kicked_mass_Da": 79.9, "depth_of_the_Br_under_the_highest_atom_Å": 0.74, "bonds_to_the_rest_Å": {"Br–Cu": [2.35, 2.46, 2.49]}, "Bader_charges_e": {"the_kicked_Br": -0.42, "mean_of_the_atoms_that_hold_it": {"Cu": 0.67}}}, "frozen_removal_energy": {"about": "The energy to take the kicked atoms far away with every atom frozen, theirs and the slab's, as single points on the r²SCAN structure. The slab and the free atoms are each neutral, and each the lowest that a few starting spins led to. The other methods start from r²SCAN's electronic states, and only rVV10 has long-range dispersion. Nothing relaxes, so it's more than a desorption energy.", "eV": {"r²SCAN": 3.4, "r²SCAN+rVV10": 3.62, "PBEsol": 3.66, "RPBE": 2.52}, "the_methods": "agree that it costs energy", "spread_eV": 1.13, "spread_%_of_r²SCAN's": 33.4, "moments_in_r²SCAN_μB": {"free Br": 1, "the slab that is left": 0.51}, "note": "The slab that is left has 0.1 μB in PBEsol and 0.1 μB in RPBE."}, "trials_in_r²SCAN": [{"kick_eV": 4.469, "outcome": "the Br lifted a chain or cluster that spans the cell", "after_fs": 863, "steps_calculated": 174, "highest_rise_Å": 5.49, "drift_of_the_total_energy_%_of_the_kick": 4.7}, {"kick_eV": 5.06, "outcome": "Br leaves", "after_fs": 171, "steps_calculated": 64, "highest_rise_Å": 4.29, "kinetic_energy_along_the_normal_eV": 1.32, "binding_that_remains_eV": 0.48, "spare_eV": 0.91, "gained_by_changes_of_spin_state_eV": 0.1, "drift_of_the_total_energy_%_of_the_kick": -1.3}], "tests_of_the_method": {"The frozen removal energy in r²SCAN on a Γ-centred 3×5 mesh": {"eV": 3.46, "difference_eV": 0.06, "difference_%": 1.8}}, "structure": {"about": "In Å, with atoms counted from 0.", "cell": [[10.07, 0.0, 0.0], [0.0, 7.121, 0.0], [0.0, 0.0, 28.3]], "symbols": ["Cu", "Cu", "Cu", "Cu", "Cu", "Cu", "Cu", "Cu", "Cu", "Cu", "Cu", "Cu", "Cu", "Cu", "Cu", "Cu", "Cu", "Cu", "Cu", "Cu", "Cu", "Cu", "Cu", "Cu", "Cu", "Cu", "Cu", "Cu", "Cu", "Cu", "Cu", "Cu", "Cu", "Cu", "Cu", "Cu", "Cu", "Cu", "Cu", "Cu", "Cu", "Cu", "Cu", "Cu", "Br", "Cu", "Cu", "Cu", "Cu", "Cu", "Cu", "Cu", "Cu", "Cu", "Cu", "Cu", "Cu", "Cu", "Cu", "Cu", "Cu", "Cu", "Cu", "Cu", "Cu", "Br", "Br", "Br", "Br", "Br", "Br", "Br", "Br", "Br", "Br", "Br"], "positions": [[1.259, 1.78, 2.0], [1.259, 5.34, 2.0], [3.776, 1.78, 2.0], [3.776, 5.34, 2.0], [6.294, 1.78, 2.0], [6.294, 5.34, 2.0], [8.811, 1.78, 2.0], [8.811, 5.34, 2.0], [2.518, 3.56, 3.259], [2.518, 0.0, 3.259], [5.035, 3.56, 3.259], [5.035, 0.0, 3.259], [7.552, 3.56, 3.259], [7.552, 0.0, 3.259], [0.0, 3.56, 3.259], [0.0, 0.0, 3.259], [3.776, 5.34, 4.518], [3.776, 1.78, 4.518], [6.294, 5.34, 4.518], [6.294, 1.78, 4.518], [8.811, 5.34, 4.518], [8.811, 1.78, 4.518], [1.259, 5.34, 4.518], [1.259, 1.78, 4.518], [5.049, 0.0, 5.808], [7.547, 0.0, 5.81], [0.002, 0.0, 5.812], [2.516, 0.0, 5.803], [6.301, 1.778, 7.184], [8.81, 1.78, 7.099], [1.259, 1.779, 7.085], [3.784, 1.78, 7.083], [7.532, 3.557, 8.386], [0.011, 3.56, 8.376], [2.508, 3.56, 8.358], [5.065, 3.557, 8.375], [8.809, 5.34, 9.558], [1.263, 5.343, 9.659], [3.781, 5.341, 9.535], [6.297, 5.337, 9.841], [-0.038, 0.0, 10.959], [2.602, 0.001, 10.927], [7.436, -5.439, 15.161], [11.33, -0.276, 15.662], [4.538, 1.672, 11.743], [5.049, 3.56, 5.808], [7.547, 3.56, 5.81], [0.002, 3.56, 5.812], [2.516, 3.56, 5.805], [6.301, 5.339, 7.184], [8.81, 5.34, 7.099], [1.26, 5.34, 7.085], [3.784, 5.341, 7.083], [7.532, 7.118, 8.386], [0.011, 7.121, 8.376], [2.508, 7.121, 8.36], [5.065, 7.118, 8.375], [8.809, 8.9, 9.559], [1.263, 8.903, 9.662], [3.78, 8.902, 9.535], [6.297, 8.897, 9.84], [-0.037, 3.561, 10.959], [2.602, 3.564, 10.926], [7.353, -1.88, 15.257], [11.338, 3.648, 15.653], [11.385, -0.134, 12.938], [-1.926, 5.253, 11.818], [4.532, 5.233, 11.746], [8.996, -3.618, 15.823], [11.388, 3.41, 12.937], [8.989, -0.139, 15.856], [5.849, -3.669, 14.8], [8.143, -5.427, 11.822], [5.857, -7.213, 14.775], [12.964, 5.249, 15.955], [12.229, 1.687, 16.592]], "held_atoms": [0, 1, 2, 3, 4, 5, 6, 7, 8, 9, 10, 11, 12, 13, 14, 15, 16, 17, 18, 19, 20, 21, 22, 23], "kicked_atoms": [70], "direction_of_the_kick": [0, 0, 1], "moves_of_over_0.2_Å_by_the_end_of_the_trial_at_5.06_eV": {"Cu 42": [-0.07, 0.28, 0.42], "Cu 43": [-0.18, -0.06, 0.75], "Cu 63": [-0.04, -0.28, 0.39], "Br 70": [0.05, -0.13, 4.29], "Br 73": [0.7, 0.0, 0.21]}}, "run_times": ["r²SCAN relaxation in VASP, 2 runs (76 atoms): 2,264 to 3,819 s each on 32 vCPUs (AMD EPYC, Intel Xeon).", "single point in VASP (r²SCAN), 5 runs (75 to 76 atoms): 882 to 3,543 s each on 32 vCPUs (AMD EPYC, Intel Xeon).", "single points of a free atom or molecule in VASP, in several spin states (r²SCAN) (1 atoms): 54 s on 16 vCPUs (AMD EPYC).", "a leg of a r²SCAN trajectory in VASP, 13 runs (76 atoms): 4,684 to 12,460 s each on 32 vCPUs (AMD EPYC, Intel Xeon).", "single points in VASP (r²SCAN, r²SCAN+rVV10, PBEsol, RPBE), 2 runs (75 to 76 atoms): 1,141 to 1,229 s each on 32 vCPUs (AMD EPYC).", "single points of a free atom or molecule in VASP, in several spin states (r²SCAN, r²SCAN+rVV10, PBEsol, RPBE) (1 atoms): 83 s on 16 vCPUs (AMD EPYC).", "r²SCAN single point in VASP, with Bader's charges by critic2 (76 atoms): 966 s on 32 vCPUs (AMD EPYC)."]}